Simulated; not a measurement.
{"formula": "La2FeZnN", "space_group": "P4/mmm", "property": "plasma frequency and Fermi velocity", "method": {"name": "r²SCAN", "program": "The DFT code and BoltzTraP2 26.3.1", "known_error": "In our tests on 28 metals, its plasma frequencies missed the measured ones by 13% in the median and were mostly too high, most of all in the magnets Fe and FeSn, at 1.7 and 2.6 times the measured."}, "notes": ["BoltzTraP2 interpolated the bands from 4212 irreducible k-points. The sums over the Fermi surface are at 300 K, without spin–orbit coupling. The plasma frequency is Drude's, unscreened. All electrons are taken to have one mean free path λ, which isn't calculated. Correlations that make electrons heavier are left out.", "These are the figures of the magnetic order that is given, and can change much with that order.", "The remaining notes are on the crystal's structure and ground state.", "r²SCAN can give a metal moments that are too large, or that the real one lacks, and can choose the wrong order.", "r²SCAN puts the magnetic metals Cr, Fe and Co too low in energy beside many of their compounds, so this crystal's energy above the hull may be too high."], "structure": {"cell": {"a": 5.317, "c": 3.681}, "sites": [["La", "2e", 0, 0.5, 0.5], ["Fe", "1a", 0, 0, 0], ["Zn", "1c", 0.5, 0.5, 0], ["N", "1b", 0, 0, 0.5]], "relaxed_in": "r²SCAN", "starting_structure": "a calculated one from the Alexandria database"}, "values": {"plasma_frequency_eV": 2.86, "rms_fermi_velocity_1e5_m_per_s": 4.35, "resistivity_times_mean_free_path_1e-16_ohm_m2": 28.4, "lowest_plasma_frequency_eV": 2.79, "highest_plasma_frequency_eV": 2.9, "resistivity_times_mean_free_path_along_best_axis_1e-16_ohm_m2": 27.1, "resistivity_times_mean_free_path_along_worst_axis_1e-16_ohm_m2": 31.6}, "ground_state": {"method": "r²SCAN", "program": "dft", "energy_above_hull_meV_per_atom": 79, "magnetic_order": "antiferromagnetic"}, "notes_on_the_results": {"notes": ["The plasma frequency is 2.90 eV in the ab plane and 2.79 along c, with a root mean square of 2.86. On their own k-mesh, these sums have 0.35 states per eV and atom at the Fermi level.", "The resistivity times λ is 27.1 × 10⁻¹⁶ Ω m² in the ab plane and 31.6 along c, with a harmonic mean of 28.4."]}, "run_times": {"this_property": ["r²SCAN single point with band energies, 16 runs (10 atoms, 490 k-points, spin-polarised): from 16 s (bands at 48 k-points) to 84 s (bands at 842 k-points) on 16 vCPUs (AMD EPYC), summing to 12 min.", "BoltzTraP2, band interpolation and Boltzmann transport, 5 runs (10 atoms, 12 bands): from 5 s (245 irreducible k-points) to 19 s (1,612 irreducible k-points) on 4 vCPUs (AMD EPYC), summing to 44 s.", "BoltzTraP2, band interpolation and Boltzmann transport (10 atoms, 12 bands, 4,212 irreducible k-points): 1.9 min on 32 vCPUs (AMD EPYC).", "Together these used 4.2 vCPU-hours."]}}